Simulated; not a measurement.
{"formula": "La3Pt2Au3", "space_group": "Cmcm", "property": "electric field gradients and quadrupole couplings", "method": {"name": "r²SCAN", "program": "dft", "known_error": "These runs use's own PAW data, which differ from the ground state's."}, "notes": ["The gradients are for atoms at rest. Vzz is the tensor's principal value of largest size. A coupling is the size of eQVzz/h, for the isotope's tabulated quadrupole moment Q (Stone, IAEA, INDC(NDS)-0833, 2021). A site's number counts its element's sites in the structure's order.", "Spin–orbit coupling is left out, which can move the gradients at and beside Pt and Au. In our tests it moved some heavy elements' by next to nothing, and Bi's in Bi₂Se₃ by over half.", "We haven't compared a gradient at Pt with measurement, so the known error doesn't cover it."], "caution": "Some of these results are doubtful; see the notes after them.", "values": {"sites": {"La1": {"Vzz_1e21_V_per_m2": 4.28, "asymmetry": 0.38, "isotope": "139La", "quadrupole_coupling_size_MHz": 21.3, "highest_NQR_line_MHz": 4.5}, "La2": {"Vzz_1e21_V_per_m2": 4.95, "asymmetry": 0.22, "isotope": "139La", "quadrupole_coupling_size_MHz": 24.7, "highest_NQR_line_MHz": 5.26}, "Pt": {"Vzz_1e21_V_per_m2": 23.8, "asymmetry": 0.93}, "Au1": {"Vzz_1e21_V_per_m2": -23.6, "asymmetry": 0.36, "Vzz_axis": "along c", "isotope": "197Au", "quadrupole_coupling_size_MHz": 313, "highest_NQR_line_MHz": 160}, "Au2": {"Vzz_1e21_V_per_m2": 13.5, "asymmetry": 0.72, "Vzz_axis": "at 80° to its shortest bond (to Pt)", "isotope": "197Au", "quadrupole_coupling_size_MHz": 179, "highest_NQR_line_MHz": 96.9}}}, "structure": {"cell": {"a": 4.164, "b": 10.723, "c": 17.329}, "sites": [["La", "4c", 0, 0.1618, 0.25], ["La", "8f", 0, 0.4227, 0.102], ["Pt", "8f", 0, 0.2825, 0.623], ["Au", "4c", 0, 0.8841, 0.25], ["Au", "8f", 0, 0.1263, 0.0326]], "relaxed_in": "r²SCAN", "starting_structure": "a calculated one from the Alexandria database"}, "ground_state": {"method": "r²SCAN", "program": "dft", "energy_above_hull_meV_per_atom": 15, "magnetic_order": "none"}, "notes_on_the_results": {"notes": ["By Löwdin's projections in the DFT code, Au1's d orbitals hold 9.58 electrons, and dxy + dx²−y² − (dxz + dyz)/2 − dz² is 0.00, with z along the axis of Vzz; Au2's d orbitals hold 9.64 electrons, and dxy + dx²−y² − (dxz + dyz)/2 − dz² is −0.01, with z along the axis of Vzz. These counts move charge from anions to cations, so they compare only between sites with like neighbours, and to about 0.03 electron. A positive imbalance makes Vzz more positive, but uneven p orbitals, which aren't counted, often outweigh it.", "The gradient at Pt is what is left of large parts that cancel.", "The gradient at Au1 and Au2 is less sure than the known error says. Those of linear gold(I) were 11 to 38% too small, and those of square-planar gold(III) up to 1.9 mm/s off, most of all where the measured one is near zero.", "At La1, La2 and Pt, a coarser mesh of k-points may change the gradient by up to a quarter, or by 0.04 × 10²¹ V/m² where it is small.", "Where the asymmetry is near 1, Vzz's sign and axis say little."]}, "run_times": {"this_property": ["r²SCAN single point with electric field gradients (16 atoms, 576 k-points): 2.6 min on 4 vCPUs (Intel Xeon).", "r²SCAN single point with electric field gradients on a coarser k-mesh as a check (16 atoms, 288 k-points): 46 s on 4 vCPUs (Intel Xeon).", "r²SCAN single point (16 atoms, 288 k-points): 36 s on 16 vCPUs (Intel Xeon).", "Together these used 23 vCPU-minutes."]}}